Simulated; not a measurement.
{"formula": "CaRuPF", "space_group": "P4/nmm", "property": "Mössbauer parameters", "of": {"nucleus": "99Ru"}, "method": {"name": "r²SCAN", "program": "dft", "known_error": "In our tests its isomer shifts missed 11 measured ones by 0.06 mm/s on average, of a range of 1.9."}, "notes": ["The parameters are for atoms at rest. Velocities are for the γ ray of 89.4 keV. The coupling is eQVzz, for the excited level's tabulated quadrupole moment Q of +231 mb (Stone, IAEA, INDC(NDS)-0833, 2021).", "The isomer shift is against Ru metal, from the density at the nucleus by a straight line that is fitted to the measured shifts of 11 sites. Four of those are complex ions, which we calculated in salts of our own choice. We haven't compared this nucleus's calculated couplings with measured ones."], "structure": {"origin_choice": 2, "cell": {"a": 3.973, "c": 8.011}, "sites": [["Ca", "2c", 0.25, 0.25, 0.3446], ["Ru", "2a", 0.75, 0.25, 0], ["P", "2c", 0.25, 0.25, 0.8515], ["F", "2b", 0.75, 0.25, 0.5]], "relaxed_in": "r²SCAN", "starting_structure": "a calculated one, made by putting other elements into a structure from the Materials Project or the Crystallography Open Database and relaxing it with the learned potential PET-OMat"}, "values": {"sites": {"Ru": {"isomer_shift_mm_per_s": -0.35, "quadrupole_coupling_mm_per_s": 0.49, "Vzz_1e21_V_per_m2": 6.31, "asymmetry": 0, "Vzz_axis": "along c"}}}, "ground_state": {"method": "r²SCAN", "program": "dft", "energy_above_hull_meV_per_atom": 0, "magnetic_order": "none"}, "notes_on_the_results": {"notes": ["By Löwdin's projections, Ru's d orbitals hold 7.53 electrons, and dxy + dx²−y² − (dxz + dyz)/2 − dz² is −0.27, with z along the axis of Vzz. These counts move charge from anions to cations, so they compare only between sites with like neighbours, and to about 0.03 electron. A positive imbalance makes Vzz more positive, but uneven p orbitals, which aren't counted, often outweigh it."]}, "run_times": {"this_property": ["r²SCAN single point with electric field gradients (8 atoms, 3,150 k-points): 11 s on 16 vCPUs (AMD EPYC).", "r²SCAN single point with electric field gradients (8 atoms, 1,440 k-points): 18 s on 4 vCPUs (AMD EPYC).", "r²SCAN single point (8 atoms, 648 k-points): 15 s on 4 vCPUs (AMD EPYC).", "Together these used 5.1 vCPU-minutes."]}}